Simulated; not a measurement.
{"formula": "LaCrS3", "space_group": "Pnma", "property": "a calculation that gave no result", "of": {"calculation": "magnetocrystalline anisotropy", "settings": {"functional": "r2SCAN", "self-consistent": false}}, "method": {"name": "magnetocrystalline anisotropy, for the crystal as relaxed in r²SCAN", "program": "dft"}, "notes": ["The remaining notes are on the crystal's structure and ground state.", "r²SCAN can choose the wrong magnetic order, or give one to a crystal that really has none."], "caution": "The crystal's structure or ground state is in some doubt; see the notes after the results.", "structure": {"cell": {"a": 7.838, "b": 3.817, "c": 13.259}, "sites": [["La", "4c", 0.0881, 0.25, 0.1705], ["Cr", "4c", 0.3454, 0.25, 0.9475], ["S", "4c", 0.198, 0.25, 0.7896], ["S", "4c", 0.3337, 0.25, 0.5043], ["S", "4c", 0.4833, 0.25, 0.1076]], "relaxed_in": "r²SCAN", "starting_structure": "a calculated one from the Materials Project"}, "ground_state": {"method": "r²SCAN", "program": "dft", "energy_above_hull_meV_per_atom": 0, "magnetic_order": "antiferromagnetic"}, "notes_on_the_results": {"notes": ["The anisotropy is not settled, since the spins' response to spin–orbit coupling comes out unstable. An unstable response may be the method's fault, or the calculated collinear order may be no minimum.", "The remaining notes are on the crystal's structure and ground state.", "Without a U, the gap in r²SCAN of a compound with moments on an open d shell can be several times too narrow."]}, "run_times": {"this_calculation": ["r²SCAN single point with force-theorem magnetic anisotropy, stopped by an error, 3 runs (20 atoms, 42 k-points, spin-polarised): 70 s to 1.7 min each on 16 vCPUs (AMD EPYC), summing to 4.5 min."]}}